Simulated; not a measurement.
{"formula": "Co3Ga", "space_group": "I4/mmm", "property": "band gap", "method": {"name": "HSE06, without phonons or spin–orbit coupling", "program": "dft", "known_error": "In our tests HSE06 closed several narrow gaps, of up to 0.3 eV, and an optical one of 0.75 eV. A zero can also be false where the real crystal has a lower symmetry."}, "notes": ["The remaining notes are on the crystal's structure and ground state.", "r²SCAN puts the magnetic metals Cr, Fe and Co too low in energy beside many of their compounds, so one that has been made can seem unstable, most of all where that element is among its competing phases.", "r²SCAN can give a metal moments that are too large, or that the real one lacks, and can choose the wrong order."], "values": {"band_gap_eV": 0.0}, "structure": {"cell": {"a": 3.628, "c": 7.035}, "sites": [["Co", "2a", 0, 0, 0], ["Co", "4d", 0, 0.5, 0.25], ["Ga", "2b", 0, 0, 0.5]], "relaxed_in": "r²SCAN", "starting_structure": "a calculated one from the Alexandria database"}, "ground_state": {"method": "r²SCAN", "program": "dft", "energy_above_hull_meV_per_atom": 49, "band_gap_eV": 0.0, "magnetic_order": "ferromagnetic"}, "notes_on_the_results": {"notes": ["Neither spin has a gap at the Fermi level in HSE06.", "The remaining notes are on the crystal's structure and ground state.", "Another structure of this formula, one built by analogy with a form of Fe₃Ga, in space group Fm-3m, lies 38 meV per atom below the crystal."]}, "run_times": {"this_property": ["HSE06 single point with band energies (4 atoms, 432 k-points, bands at 10 k-points, spin-polarised): 17 s on 16 vCPUs (AMD EPYC).", "HSE06 single point (4 atoms, 432 k-points, spin-polarised): 62 s on 16 vCPUs (AMD EPYC).", "Together these used 21 vCPU-minutes."]}}